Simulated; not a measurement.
{"formula": "Li3MnPu2S6", "space_group": "C2/m", "property": "relaxed structure and formation energy", "method": {"name": "r²SCAN", "program": "dft", "known_error": "On compounds of Pa to Cm in our tests, with or without rVV10, it missed over 50 measured formation enthalpies by 0.07 to 0.08 eV per atom and 147 volumes by 2.2% on average."}, "notes": ["A learned potential took the relaxation's first steps, and DFT finished it. No distortion of lower symmetry was looked for, except any that an order of spins or orbitals brings, so the crystal may be unstable against one.", "The values with spin–orbit coupling rest on a further run, with no atom moved and the spins started along c. All the others leave it out. With Pa to Cm we haven't tested the coupling's effect on the formation energy against measurement, and it can differ much between functionals and between programs.", "The hull is built from a list of measured and predicted phases of these elements, in the same method. Most of those were relaxed by a learned potential and then loosely by DFT, which in a few left the potential's cell as it was.", "In our tests the cohesive energies of 22 transition metals missed by 0.4 eV per atom on average, and a compound carries its elements' errors in proportion.", "In our tests the cohesive energies of Th to Cm missed by up to 1 eV per atom.", "The density takes Pu's mass number as 244.", "The states at the Fermi level are averaged over about 0.1 eV.", "A label such as Li1 counts that element's sites, in the structure's order.", "Our list of phases has no other structure of this formula, so none was compared.", "A partly filled 5f shell has several states in r²SCAN, and a calculation can end in one that is up to 0.1 eV per atom above the lowest, with another gap and another ranking of the magnetic orders.", "The moments on plutonium are the spins alone, without the orbital moment, which opposes the spin and is usually as large or larger. The real moments on plutonium, and their order, may be quite different, or they may vanish. With five 5f electrons plutonium's real moment is about 1 μB at most, and with six it is zero, so a larger spin here doesn't mean a larger real moment.", "Plutonium has no stable isotope, so this crystal is radioactive.", "Without a U, r²SCAN can turn an insulating sulfide or selenide with moments into a metal, as r²SCAN did GaV₄S₈ in our tests, though most such metals had no gap in HSE06 either.", "r²SCAN can give a metal moments that are too large, or that the real one lacks, and can choose the wrong order."], "caution": "Some of these results are doubtful; see the notes after them.", "values": {"formation_energy_eV_per_atom": -1.656, "energy_above_hull_meV_per_atom": 14, "cohesive_energy_eV_per_atom": 4.34, "band_gap_eV": 0.0, "states_at_fermi_level_per_eV_per_atom": 0.48, "unenhanced_sommerfeld_coefficient_mJ_per_K2_per_mol_of_atoms": 1.13, "density_g_per_cm3": 5.28, "volume_Å3_per_atom": 19.84, "magnetic_order": "ferrimagnetic", "kind_of_order_is_decided_in_this_method": false, "net_moment_μB_per_formula_unit": 4.0, "formation_energy_with_spin_orbit_eV_per_atom": -1.661, "band_gap_with_spin_orbit_eV": 0.0, "states_at_fermi_level_with_spin_orbit_per_eV_per_atom": 0.55, "dimensions_of_bonding": 3, "is_polar": false, "nearest_neighbours_Å": {"Mn–S": 2.65, "Li–S": 2.67, "Pu–S": 2.72}, "neighbours": {"Li1": "6 S (4 at 2.69 and 2 at 2.75 Å) [LiS₆ octahedron]", "Li2": "6 S (2 at 2.67, 2 at 2.68 and 2 at 2.80 Å) [LiS₆ octahedron]", "Mn": "6 S (4 at 2.65 and 2 at 2.66 Å) [MnS₆ octahedron]", "Pu": "6 S (2 at 2.72 and 4 at 2.73 Å) [PuS₆ octahedron, angles 86 to 92°]", "S1": "1 Mn at 2.66 Å, 3 Li (2 at 2.67 and 1 at 2.75 Å) and 2 Pu at 2.72 Å", "S2": "1 Mn at 2.65 Å, 3 Li (1 at 2.68, 1 at 2.69 and 1 at 2.80 Å) and 2 Pu at 2.73 Å"}, "shortest_distances_of_other_pairs_Å": {"Li–Mn": 3.78, "Li–Li": 3.78, "Li–Pu": 3.79, "Pu–Pu": 3.85, "Mn–Pu": 3.86}, "lowest_mixture_of_other_formulas": [{"formula": "Pu3S5", "space_group": "Pnma", "share_of_atoms": 0.444, "formation_energy_eV_per_atom": -2.052, "structure_is_by_analogy": true}, {"formula": "Li2S", "space_group": "Fm-3m", "share_of_atoms": 0.333, "formation_energy_eV_per_atom": -1.511, "structure_is_from": "the Materials Project"}, {"formula": "MnS", "space_group": "F-43m", "share_of_atoms": 0.111, "formation_energy_eV_per_atom": -1.12, "structure_is_from": "the Materials Project"}, {"formula": "LiMnS2", "space_group": "Pnnm", "share_of_atoms": 0.111, "formation_energy_eV_per_atom": -1.166, "structure_is_from": "our own calculations"}], "energy_above_that_mixture_meV_per_atom": 14}, "structure": {"cell": {"a": 6.658, "b": 11.625, "c": 6.544, "beta": 109.98}, "sites": [["Li", "2a", 0, 0, 0], ["Li", "4g", 0, 0.3373, 0], ["Mn", "2d", 0, 0.5, 0.5], ["Pu", "4h", 0, 0.1672, 0.5], ["S", "4i", 0.2553, 0, 0.7464], ["S", "8j", 0.2441, 0.3382, 0.7484]], "relaxed_in": "r²SCAN", "before_relaxation": {"source": "a calculated one from the Alexandria database", "space_group": "C2/m", "cell": {"a": 6.629, "b": 11.478, "c": 6.51, "beta": 109.8}, "sites": [["Li", "2a", 0, 0, 0], ["Li", "4g", 0, 0.3345, 0], ["Mn", "2d", 0, 0.5, 0.5], ["Pu", "4h", 0, 0.1667, 0.5], ["S", "4i", 0.2547, 0, 0.7473], ["S", "8j", 0.2462, 0.3362, 0.7471]]}}, "notes_on_the_results": {"notes": ["Through its 6 S, each Li shares edges with 6 Li, 2 Mn and 4 Pu, and corners with 2 Mn and 4 Pu. Through its 6 S, Mn shares edges with 6 Li and 6 Pu, and corners with 6 Li. Through its 6 S, Pu shares edges with 6 Li, 3 Mn and 3 Pu, and corners with 6 Li.", "The formation energy is relative to bcc Li, antiferromagnetic δ-Mn (lower in r²SCAN than its usual form), distorted δ-Pu (not its usual form, antiferromagnetic in r²SCAN, unlike the real metal) and orthorhombic S₈.", "The MnS in the mixture lies 45 meV per atom below its usual form, which is in space group Fm-3m (COD 9008675).", "The magnetic order is undecided, since the lowest states are too close to rank with confidence.", "The pattern of the opposed spins is in doubt, since the order that was lowest in rougher runs seems to lack a change of structure by which the ground state gained.", "A distortion to a lower symmetry strains the crystal by up to 0.8% and shifts atoms by up to 0.02 Å, which is averaged out in the structure that is given.", "Any gap is under 0.05 eV. Its Fermi level lies about 0.1 eV above a gap of about 0.3 eV, with 1 electron between them for every 12 atoms. r²SCAN puts the filled 5f levels of plutonium too high and the empty ones too low, which can close a gap, and then makes its magnetic order unreliable."]}, "run_times": {"relaxation_and_ground_state": ["The learned potential PET-OMat, first guess at the structure, which DFT may not use (12 atoms): 7 s on 4 vCPUs (AMD EPYC).", "r²SCAN single point (12 atoms, 36 k-points, spin-polarised): 71 s on 4 vCPUs (Intel Xeon).", "r²SCAN single point, 24 runs (spin-polarised): from 34 s (12 atoms, 192 k-points, light settings) to 21 min (24 atoms, 96 k-points, light settings) on 16 vCPUs (Intel Xeon), summing to 86 min.", "r²SCAN single point, 2 runs (spin-polarised): 22 min (24 atoms, 224 k-points) and 33 min (48 atoms, 60 k-points, light settings) on 32 vCPUs (Intel Xeon).", "r²SCAN relaxation, 5 runs (spin-polarised): from 2.2 min (12 atoms, 192 k-points, 7 steps) to 5.5 min (12 atoms, 420 k-points, 7 steps) on 16 vCPUs, summing to 19 min.", "r²SCAN relaxation, 2 runs (24 atoms, spin-polarised, 6 steps): 12 min (48 k-points) and 13 min (90 k-points) on 32 vCPUs.", "r²SCAN single point, with its SCF unconverged (48 atoms, 60 k-points, spin-polarised, light settings): 7.7 min on 16 vCPUs (Intel Xeon).", "r²SCAN relaxation, with its SCF unconverged, 2 runs (24 atoms, spin-polarised): 3.8 min (48 k-points) and 12 min (90 k-points, 2 steps) on 16 vCPUs (Intel Xeon).", "r²SCAN single point with band energies, 2 runs (12 atoms, 448 k-points, spin-polarised): 2.0 min (bands at 37 k-points) and 4.3 min (bands at 544 k-points) on 16 vCPUs (Intel Xeon).", "r²SCAN single point with density of states (12 atoms, 100 k-points, 800-point k-mesh for the density of states, spin-polarised): 58 s on 16 vCPUs (Intel Xeon).", "r²SCAN+SOC single point with density of states (12 atoms, 100 k-points, 800-point k-mesh for the density of states): 7.5 min on 16 vCPUs (Intel Xeon).", "Together these used 81 vCPU-hours."]}}